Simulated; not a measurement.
{"formula": "Y2Ti2O7", "space_group": "Fd-3m", "property": "the elastic constants, and the bulk, shear and Young's moduli", "method": {"name": "small strains, starting from the crystal as relaxed in PBE", "program": "our DFT code", "run_in": "PBE", "as_run": ["Our DFT code strained the relaxed crystal, in PBE."], "in_general": "The cell is strained slightly along each independent direction, its atoms are relaxed, and the elastic constants are read from the stresses, in the ground state's own method and magnetic order. The moduli are Hill's means for a dense polycrystal at 0 K. They say how a perfect crystal gives at first, and nothing of when it yields or breaks. Our DFT code, VASP or ABINIT gives the forces and stresses, and our own scripts fit the constants to them. Outside our DFT code they also relax the atoms, and they correct VASP's stress for its cutoff."}, "notes": ["Our DFT code strained the relaxed crystal, in PBE."], "structure": {"origin_choice": 2, "cell": {"a": 10.157}, "sites": [["Y", "16c", 0, 0, 0], ["Ti", "16d", 0.5, 0.5, 0.5], ["O", "8a", 0.125, 0.125, 0.125], ["O", "48f", 0.4203, 0.125, 0.125]], "relaxed_in": "PBE", "starting_structure": "a measured one from the Crystallography Open Database"}, "values": {"bulk_modulus_in_GPa": 185, "shear_modulus_in_GPa": 99, "Young's_modulus_in_GPa": 253}, "notes_on_the_results": {"notes": ["Elastic constants in GPa (atoms relaxed under strains of about 1%): C₁₁ = 332, C₁₂ = 112, C₄₄ = 92.7.", "A polycrystal, by Hill's mean: bulk modulus 185 GPa, shear modulus 99.4 GPa, Young's modulus 253 GPa, Poisson's ratio 0.27."]}, "run_times": {"this_calculation": ["Our DFT code, PBE relaxation in a fixed cell for the elastic constants, 2 runs (22 atoms, 4×4×4 k-mesh): 36 s (5 steps) and 42 s (6 steps) on 4 vCPUs (AMD EPYC)."]}}